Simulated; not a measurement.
{"formula": "CoO2", "space_group": "P-3m1", "property": "phonon spectrum", "method": {"name": "harmonic phonons by finite displacements in r²SCAN+U+rVV10", "program": "The DFT code for the forces and phonopy 4.13 for the interpolation, with our own scripts for the force constants and sums", "known_error": "In our tests of r²SCAN on magnetic insulators, mostly with a U, the highest optical frequency at Γ, without any longitudinal shift, was typically 1% from the measured one and at worst 35% (17 crystals), and the entropy, which lacks the spins' part, up to 22% too low (4)."}, "notes": ["The force constants are from frozen waves at 12 distinct wavevectors, on a superlattice that is at least 8 Å across.", "Its magnetic state has less symmetry than its space group, as has any distortion that comes with it, which can split modes, and where it makes two kinds of one named point, the softer is listed.", "The LO–TO splitting is from Born charges and ε∞ found by perturbation theory with PBEsol+U, on the crystal as relaxed in PBEsol+U, with a U of 3.32 eV on Co, so the longitudinal modes and the highest frequency are less sure than the rest.", "The optical frequencies at Γ are without the shift of the longitudinal modes.", "The sums over the modes are given whether or not the crystal survives to each temperature, and leave out anharmonicity, thermal expansion and the spins' part.", "An instability between the calculated wavevectors could be missed, as could a weak one to a uniform strain.", "The Debye temperature is that of a Debye spectrum with the same mean frequency, and can lie far from the usual one, which rests on the sound waves.", "The remaining notes are on the crystal's structure and ground state.", "A real form can lie above another if it is made at high pressure or temperature. DFT can also misrank two forms, as r²SCAN puts rutile above anatase, and hcp Co above bcc.", "In our tests on oxides, the gap in r²SCAN with a U missed measured ones by 0.5 eV on average, and was about as often too wide as too narrow.", "r²SCAN+U+rVV10 can choose the wrong magnetic order, or give one to a crystal that really has none."], "caution": "Some of these results are doubtful; see the notes after them.", "values": {"has_imaginary_modes": false, "highest_frequency_cm-1": 722, "optical_frequencies_at_gamma_cm-1": [528, 530, 590, 594, 595, 614], "highest_longitudinal_frequency_at_gamma_cm-1": 722, "frequencies_at_zone_boundary_cm-1": {"A": [35, 38, 76, 524, 525, 584, 597, 618, 627], "M": [206, 312, 418, 435, 456, 564, 577, 614, 633], "L": [208, 311, 415, 442, 457, 557, 583, 618, 626]}, "dispersion_cm-1": {"(ζ, 0, 0)": {"ζ = 0": [0, 0, 0, 528, 530, 595, 595, 607, 708], "ζ = 1/8*": [37, 70, 136, 533, 539, 580, 591, 597, 705], "ζ = 1/4*": [104, 158, 259, 525, 535, 555, 573, 595, 690], "ζ = 3/8*": [173, 256, 363, 476, 487, 559, 575, 600, 662], "ζ = 1/2": [206, 312, 418, 435, 456, 564, 577, 614, 633]}, "(ζ, ζ, 0)": {"ζ = 0": [0, 0, 0, 528, 530, 594, 595, 597, 718], "ζ = 1/6": [125, 208, 302, 501, 546, 547, 568, 593, 679], "ζ = 1/4*": [195, 327, 387, 442, 518, 532, 557, 583, 639], "ζ = 1/3": [217, 383, 403, 466, 491, 495, 563, 570, 629], "ζ = 1/2": [206, 312, 418, 435, 456, 564, 577, 614, 633]}, "(0, 0, ζ)": {"ζ = 0": [0, 0, 0, 528, 530, 590, 595, 609, 616], "ζ = 1/8*": [13, 15, 29, 528, 530, 591, 592, 611, 618], "ζ = 1/4*": [25, 27, 53, 526, 528, 588, 594, 614, 622], "ζ = 3/8*": [32, 35, 70, 525, 526, 585, 596, 617, 626], "ζ = 1/2": [35, 38, 76, 524, 525, 584, 597, 618, 627]}}, "density_of_states": {"bin_width_cm-1": 40, "percent_of_modes": [0, 2, 3, 3, 4, 5, 2, 4, 3, 4, 4, 7, 7, 16, 21, 7, 5, 2]}, "mean_frequency_cm-1": 456, "mean_frequency_by_element_cm-1": {"Co": 348, "O": 510}, "debye_temperature_of_the_mean_frequency_K": 874, "widest_gap_cm-1": 0, "zero_point_energy_meV_per_atom": 84.8, "vibrational_free_energy_meV_per_atom": {"50 K": 85, "100 K": 84, "200 K": 79, "298 K": 69, "600 K": 5, "1000 K": -133}, "vibrational_entropy_J_per_K_mol_atoms": {"50 K": 0.6, "100 K": 2.3, "200 K": 7.4, "298 K": 13.0, "600 K": 26.9, "1000 K": 38.8}, "isochoric_heat_capacity_J_per_K_mol_atoms": {"50 K": 1.3, "100 K": 4.1, "200 K": 11.4, "298 K": 16.6, "600 K": 22.4, "1000 K": 24.0}, "isochoric_specific_heat_at_298_K_J_per_g_K": 0.549, "mean_on_site_force_constant_N_per_m": {"Co": 532, "O": 262}, "rms_displacement_along_one_axis_at_298_K_Å": null, "rms_displacement_along_one_axis_at_0_K_Å": null, "rms_displacement_by_axis_at_298_K_Å": null}, "structure": {"cell": {"a": 2.803, "c": 4.345}, "sites": [["Co", "1a", 0, 0, 0], ["O", "2d", "1/3", "2/3", 0.2145]], "relaxed_in": "r²SCAN+U+rVV10 (U = 2.3 eV on Co)", "starting_structure": "a calculated one from the Materials Project"}, "ground_state": {"method": "r²SCAN+U+rVV10", "program": "dft", "energy_above_hull_meV_per_atom": 201, "magnetic_order": "antiferromagnetic", "kind_of_order_is_decided_in_this_method": false}, "notes_on_the_results": {"notes": ["No mode is imaginary at the wavevectors that were calculated. Between them the interpolation dips to 6i cm⁻¹ in a few modes, which is probably its own error.", "The zone's boundary is listed only where a wave doubles the cell. The softest mode there has 66% of its kinetic energy on Co and 34% on O, and moves the atoms mostly perpendicular to c.", "The spectrum has no gap wider than 6 cm⁻¹.", "The displacements are unsettled and may be far off, and the sums at 50 to 200 K are less sure than the rest, since they rest on the longest waves, which the interpolation makes too soft.", "The forces are those of its calculated antiferromagnetic order at 0 K.", "The dispersion's lines are in the reciprocal axes of the conventional cell, and run from Γ up to the wave that doubles the primitive cell. A point with * is interpolated, which is least sure for the lowest branches, and can make a real mode imaginary. At ζ = 0 the longitudinal modes have their shift for that direction. On a superlattice under 10 Å across, a low mode with * can be off by half or more, as one was in our test of HfVGe. The moments make some equivalent directions unlike. Each line is only one of those, and its indices don't say which. Here the interpolation may well make the lowest modes too soft.", "The remaining notes are on the crystal's structure and ground state.", "Another structure of this formula, one from our own calculations in space group Pnnm, lies 86 meV per atom below the crystal.", "The magnetic order is undecided, since the states that were compared may fill their orbitals differently.", "In its magnetic order, a distortion strains the crystal by up to 0.9%, which is averaged out in the structure that is given."]}, "run_times": {"this_property": ["r²SCAN+U+rVV10 single point (6 atoms, 384 k-points, spin-polarised): 20 s on 4 vCPUs (AMD EPYC).", "r²SCAN+U+rVV10 single point, 59 runs (spin-polarised): from 8 s (6 atoms, 384 k-points) to 1.7 min (36 atoms, 64 k-points) on 16 vCPUs, summing to 32 min.", "PBEsol+U single point, 5 runs (6 atoms, spin-polarised): from 5 s (80 k-points, light settings) to 16 s (640 k-points) on 4 vCPUs (AMD EPYC), summing to 42 s.", "PBEsol+U search for the lowest filling of the orbitals, 2 runs (6 atoms, 48 k-points, spin-polarised, light settings): 3 to 16 s each on 4 vCPUs (AMD EPYC).", "PBEsol+U relaxation, 2 runs (6 atoms, 288 k-points, spin-polarised): 13 s (2 steps) and 32 s (12 steps) on 4 vCPUs (AMD EPYC).", "PBEsol+U relaxation (6 atoms, 648 k-points, spin-polarised, 2 steps): 10 s on 16 vCPUs (AMD EPYC).", "PBEsol+U single point with band energies (6 atoms, 648 k-points, bands at 490 k-points, spin-polarised): 10 s on 16 vCPUs (AMD EPYC).", "PBEsol+U single point with band energies, 2 runs (6 atoms, 648 k-points, spin-polarised): 13 s (bands at 30 k-points) and 16 s (bands at 52 k-points) on 4 vCPUs (AMD EPYC).", "PBEsol+U DFPT permittivity and Born charges with their ground state (6 atoms, 384 k-points, further k-points of its own for the field's response, spin-polarised): 30 s on 16 vCPUs (AMD EPYC).", "phonopy, phonon spectrum and thermal properties from given force constants (3 atoms): 3 s on 4 vCPUs (AMD EPYC).", "phonopy, phonon density of states from given force constants (3 atoms): 2 s on 4 vCPUs (AMD EPYC).", "phonopy, phonon dispersion from given force constants (3 atoms): 2 s on 4 vCPUs (AMD EPYC).", "Together these used 9.0 vCPU-hours."]}}